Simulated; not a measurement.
{"formula": "Cd4Te3S", "space_group": "Pmn2_1", "property": "surface energy and band edges", "of": {"face": "(1 1 0)", "termination": "CdS, with CdTe at 0.52 Å beneath it as cut"}, "method": {"name": "r²SCAN+rVV10 on a slab, with HSE06 for the band edges that are marked so", "program": "dft", "known_error": "In our tests on ten faces, ionisation energies were on average 0.4 eV off in HSE06 and 0.8 in r²SCAN, and up to 1.1 and 1.7 too low (MgO), and seven faces' affinities 0.3 and 0.4 eV off on average, and up to 0.9 and 1.2; the surface energy is untested."}, "notes": ["The cut breaks 4.6 Cd–Te (2.81 to 2.82 Å) and 2.3 Cd–S (2.55 Å) bonds per nm², for the two new faces together.", "The slab is bare and stoichiometric. A learned potential (PET-OMat) chose its cut and starting positions, from which r²SCAN+rVV10 relaxed it, with its middle held. A reconstruction may have been missed.", "The remaining notes are on the crystal's structure and ground state.", "The gap in r²SCAN+rVV10 is typically 20 to 30% too narrow, by our tests.", "With spin–orbit coupling a gap in r²SCAN+rVV10 is usually too narrow, so it needn't be nearer the real one than the gap without."], "caution": "The crystal's structure or ground state is in some doubt; see the notes after the results.", "values": {"surface_energy_J_per_m2": 0.38, "ionisation_energy_eV": 5.58, "electron_affinity_eV": 4.36, "ionisation_energy_hse06_eV": 5.82, "electron_affinity_hse06_eV": 4.17, "gap_at_face_eV": 1.22, "tensile_surface_stress_averaged_over_directions_N_per_m": 0.1, "outer_atoms_move_out_from_slab_middle_A": {"S": -0.03, "Cd": -0.64}}, "structure": {"cell": {"a": 8.967, "b": 7.758, "c": 7.35}, "sites": [["Cd", "2a", 0, 0.1373, 0], ["Cd", "2a", 0, 0.8262, 0.4629], ["Cd", "4b", 0.2339, 0.6756, 0.0019], ["Te", "2a", 0, 0.1593, 0.6167], ["Te", "4b", 0.248, 0.3298, 0.1184], ["S", "2a", 0, 0.8284, 0.1166]], "relaxed_in": "r²SCAN+rVV10", "starting_structure": "a calculated one from the Alexandria database", "slab": {"atoms": 48, "thickness_A": 17.6, "surface_cell": {"a": 7.35, "b": 11.86, "gamma": 90.0}}}, "ground_state": {"method": "r²SCAN+rVV10", "program": "dft", "energy_above_hull_meV_per_atom": 14, "magnetic_order": "none"}, "notes_on_the_results": {"notes": ["The values leave out spin–orbit coupling, which takes the crystal's gap from 1.22 to 1.03 eV, and can move both band edges.", "Another cut of this face gives 0.36 J/m².", "The remaining notes are on the crystal's structure and ground state.", "The ground state's band edges weren't searched for again with spin–orbit coupling, so its gap with that may be too wide."]}, "run_times": {"this_property": ["The learned potential PET-OMat, first guess at the structure, which DFT may not use (16 atoms): 7 s on 4 vCPUs (AMD EPYC).", "The learned potential PET-OMat, screening and relaxations of candidate slabs, 3 runs (at most 128 atoms): from 44 s (1 face) to 6.5 min (13 faces) on 16 vCPUs (AMD EPYC), summing to 8.1 min.", "r²SCAN+rVV10 relaxation in a fixed cell, 10 runs (cell with vacuum): from 51 s (32 atoms, 6 k-points, 6 steps) to 93 s (32 atoms, 6 k-points, 4 steps) on 16 vCPUs (Intel Xeon), summing to 12 min.", "r²SCAN+rVV10 single point, 14 runs (cell with vacuum): from 18 s (32 atoms, 4 k-points) to 75 s (48 atoms, 9 k-points) on 16 vCPUs (Intel Xeon), summing to 9.2 min.", "r²SCAN+rVV10 single point, 5 runs: from 24 s (16 atoms, 3×3×3 k-mesh) to 56 s (32 atoms, 4 k-points, cell with vacuum) on 4 vCPUs (Intel Xeon), summing to 3.5 min.", "r²SCAN+rVV10 single point with band energies, 5 runs (48 atoms, cell with vacuum): from 81 s (6 k-points, bands at 14 k-points) to 3.2 min (9 k-points, bands at 16 k-points) on 16 vCPUs (Intel Xeon), summing to 12 min.", "r²SCAN+rVV10 single point with band energies, 2 runs (16 atoms, bands at 1 k-point): 22 s (3×3×3 k-mesh) and 28 s (36 k-points) on 4 vCPUs (Intel Xeon).", "HSE06 single point (16 atoms, 36 k-points): 48 s on 32 vCPUs (Intel Xeon).", "HSE06 single point, 5 runs (32 atoms, 4 k-points, cell with vacuum): 97 s to 2.3 min each on 16 vCPUs (Intel Xeon), summing to 10 min.", "Together these used 14 vCPU-hours.", "These runs were for 5 cuts of its faces together."]}}